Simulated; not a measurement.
{"formula": "Y5Si4", "space_group": "P2_1/c", "property": "surface energy and work function", "of": {"face": "(0 0 1)", "termination": "2 Si, with 2 Y at 0.27 Å beneath it as cut"}, "method": {"name": "r²SCAN on a slab", "program": "dft"}, "notes": ["Those differ slightly, which adds to the error of any difference between the runs, and can by itself fail a check.", "The slab is bare and stoichiometric. A learned potential (PET-OMat) chose its cut and starting positions, from which r²SCAN relaxed it."], "caution": "Some of these results are doubtful; see the notes after them.", "values": {"surface_energy_J_per_m2": null, "work_function_eV": null}, "structure": {"cell": {"a": 14.674, "b": 7.678, "c": 7.537, "beta": 94.38}, "sites": [["Y", "4e", 0.1018, 0.1791, 0.489], ["Y", "4e", 0.118, 0.6632, 0.6389], ["Y", "4e", 0.2461, 0.0037, 0.8238], ["Y", "4e", 0.3786, 0.6783, 0.6735], ["Y", "4e", 0.3984, 0.1841, 0.5243], ["Si", "4e", 0.0439, 0.5315, 0.2881], ["Si", "4e", 0.2521, 0.1284, 0.2105], ["Si", "4e", 0.2518, 0.6088, 0.9509], ["Si", "4e", 0.4583, 0.5266, 0.3572]], "relaxed_in": "r²SCAN", "starting_structure": "a calculated one from the Materials Project", "slab": {"atoms": 72, "thickness_A": 15.0, "surface_cell": {"a": 7.68, "b": 14.67, "gamma": 90.0}}}, "ground_state": {"method": "r²SCAN", "program": "dft", "energy_above_hull_meV_per_atom": 11, "magnetic_order": "ferromagnetic"}, "notes_on_the_results": {"notes": ["More than 3.5 Å below the face, neighbouring atoms move 1.0 Å against each other as the slab relaxes, so it may no longer be a piece of this crystal. So its figures are unreliable, and none is given as a value.", "The cut breaks 19.5 Y–Si (2.85 to 3.18 Å), 8.9 Y–Y (3.41 to 3.83 Å) and 1.8 Si–Si (2.57 Å) bonds per nm², besides 1.8 Y–Si (3.88 Å) contacts, for the two new faces together.", "The remaining notes are on the crystal's structure and ground state.", "DFT often gives a metal weak moments that the real one lacks, so this one's may not be real."], "on_the_method": {"known_error": "None applies, since it gives no value."}}, "run_times": {"this_property": ["The learned potential PET-OMat, first guess at the structure, which DFT may not use (36 atoms): 10 s on 4 vCPUs (Intel Xeon).", "The learned potential PET-OMat, screening and relaxations of candidate slabs, 4 runs: from 2.2 min (at most 96 atoms, 1 face) to 4.2 min (at most 177 atoms, 3 faces) on 16 vCPUs (AMD EPYC), summing to 13 min.", "r²SCAN relaxation in a fixed cell, 3 runs (spin-polarised, cell with vacuum): from 96 s (36 atoms, 25 k-points, 5 steps) to 11 min (72 atoms, 15 k-points, 9 steps) on 16 vCPUs (AMD EPYC), summing to 18 min.", "r²SCAN single point, 5 runs (spin-polarised): from 95 s (36 atoms, 64 k-points, cell with vacuum) to 8.8 min (72 atoms, 32 k-points, cell with vacuum) on 16 vCPUs (AMD EPYC), summing to 24 min.", "r²SCAN single point (72 atoms, 32 k-points, spin-polarised, cell with vacuum): 5.5 min on 32 vCPUs (AMD EPYC).", "r²SCAN relaxation in a fixed cell, with its SCF unconverged (72 atoms, 15 k-points, spin-polarised, cell with vacuum): 63 min on 16 vCPUs (AMD EPYC).", "r²SCAN relaxation in a fixed cell (72 atoms, 15 k-points, spin-polarised, cell with vacuum, 8 steps): 4.5 h on 32 vCPUs (Intel Xeon).", "r²SCAN single point (72 atoms, 32 k-points, spin-polarised, cell with vacuum): 49 min on 32 vCPUs (AMD EPYC).", "Together these used 206 vCPU-hours.", "These runs were for 4 cuts of its faces together."]}}